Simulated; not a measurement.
{"formula": "C16H12N2O2", "space_group": "P-1", "property": "orbital make-up of the electronic states", "method": {"name": "r²SCAN+rVV10, with Löwdin's projections of the states", "program": "our DFT code", "known_error": "In our tests on 61 crystals, our DFT code and VASP agreed within 0.05 eV on a centre and 1 point on a share nine times in ten, but another choice of orbitals often changes a share by 10 to 60% of itself, and typically moves a centre by 0.1 eV, or by 0.3 for an early metal's d and 0.7 for a metal's p."}, "notes": ["Our DFT code projects the states on free atoms' orbitals, made orthogonal by Löwdin's method, and our own script averages over energy, so counts and shares are approximate.", "A shell's centre is the mean energy of the middle 80% of its filled states, over all its element's atoms, and its marks are the means around their 10% and 90% points. Its count includes its share of the bonds, so a formally empty shell has one too.", "Energies are from the valence-band top, and states are counted down to −12 eV. A shell may have gaps between its marks, so its centre is a mean and needn't be a level. Weight in a distant band can pull a mark far out, and the centre too.", "The shares of the highest filled and the lowest empty state are means over any states that are degenerate with them. Those within 0.3 eV can differ, since a flatter band nearby can outweigh that state.", "The rest of the states lies in shells that aren't named, such as most elements' outer s, or in no orbital, as between the atoms.", "The remaining notes are on the crystal's structure and ground state.", "In a crystal of molecules, the gap in r²SCAN+rVV10 was typically 35 to 45% narrower than by G₀W₀ in our tests."], "caution": "Some of these results are doubtful; see the notes after them.", "values": {"filled_shells": {"C 2p": {"electrons_per_atom": 2.7, "centre_eV": -5.19, "lower_mark_eV": -9.7, "upper_mark_eV": -1.3}, "H 1s": {"electrons_per_atom": 0.7, "centre_eV": -6.16, "lower_mark_eV": -10.1, "upper_mark_eV": -3.8}, "O 2p": {"electrons_per_atom": 4.7, "centre_eV": -3.0, "lower_mark_eV": -6.5, "upper_mark_eV": -0.5}, "N 2p": {"electrons_per_atom": 3.2, "centre_eV": -6.3, "lower_mark_eV": -11.2, "upper_mark_eV": -1.4}}, "shares_within_0.3_eV_of_the_valence_band_top_percent": {"C 2p": 59, "O 2p": 28, "N 2p": 12, "the rest": 1}, "shares_within_0.3_eV_of_the_conduction_band_bottom_percent": {"C 2p": 84, "N 2p": 8, "O 2p": 4, "the rest": 5}, "shares_of_the_highest_filled_state_percent": {"C 2p": 56, "O 2p": 30, "N 2p": 13, "the rest": 1}, "shares_of_the_lowest_empty_state_percent": {"C 2p": 85, "N 2p": 5, "O 2p": 3, "H 1s": 1, "the rest": 6}}, "structure": {"cell": {"a": 5.742, "b": 6.592, "c": 8.651, "alpha": 77.88, "beta": 71.02, "gamma": 66.77}, "sites": [["C", "2i", 0.0016, 0.454, 0.209], ["C", "2i", 0.0577, 0.8052, 0.1015], ["C", "2i", 0.0547, 0.2561, 0.302], ["C", "2i", 0.2037, 0.0631, 0.8894], ["C", "2i", 0.2263, 0.2077, 0.4008], ["C", "2i", 0.2613, 0.8677, 0.9916], ["C", "2i", 0.2818, 0.5663, 0.307], ["C", "2i", 0.3347, 0.357, 0.404], ["H", "2i", 0.0328, 0.86, 0.7022], ["H", "2i", 0.1329, 0.4941, 0.8666], ["H", "2i", 0.27, 0.0499, 0.4752], ["H", "2i", 0.3614, 0.1132, 0.8036], ["H", "2i", 0.4645, 0.765, 0.9851], ["H", "2i", 0.4591, 0.3281, 0.4836], ["O", "2i", 0.3655, 0.7125, 0.3079], ["N", "2i", 0.1164, 0.602, 0.2055]], "relaxed_in": "r²SCAN+rVV10", "starting_structure": "a measured one from the Crystallography Open Database"}, "ground_state": {"method": "r²SCAN+rVV10", "program": "our DFT code", "energy_above_hull_meV_per_atom": 214, "magnetic_order": "none"}, "notes_on_the_results": {"notes": ["What a shell has below the lowest energy that is counted, as in the 2s bands of N, O and F, is left out, so its count can be short. That limit may run through a band here, so the marks and centres of H 1s and N 2p may depend on it.", "The remaining notes are on the crystal's structure and ground state.", "Its volume ends 7% smaller than in the measured structure from which it began. The calculation leaves out thermal and zero-point expansion."]}, "run_times": {"this_property": ["Our DFT code, r²SCAN+rVV10 single point with density of states (32 atoms, 60 k-points, 693-point k-mesh for the density of states): 65 s on 16 vCPUs (Intel Xeon)."]}}